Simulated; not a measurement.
{"formula": "Ba4GaSbO8", "space_group": "Cmmm", "property": "spin–orbit splittings at the band edges", "method": {"name": "r²SCAN with spin–orbit coupling", "program": "dft", "known_error": "In our tests on 11 semiconductors with no atom heavier than tellurium, r²SCAN's split-off energies were typically 5% under the measured ones (in Carrier and Wei, arXiv:cond-mat/0403409), while its gaps are usually too narrow, and its spin splittings have had only one test against measurement (Sakano et al., arXiv:1205.3005)."}, "notes": ["The bands, and so the gap, were made self-consistent with spin–orbit coupling, with no atom moved.", "The crystal has an inversion, which with time reversal keeps every level twofold, so no band's spins are split.", "The remaining notes are on the crystal's structure and ground state.", "The gap in r²SCAN is typically 20 to 30% too narrow, by our tests."], "values": {"r²SCAN_gap_without_the_coupling_eV": 3.37, "r²SCAN_gap_with_the_coupling_eV": 3.37, "valence_top_at": "Γ", "conduction_bottom_at": "Γ", "valence_spin_splitting_meV": 0, "valence_spin_splitting_coefficient_α_eV_Å": 0, "conduction_spin_splitting_meV": 0, "conduction_spin_splitting_coefficient_α_eV_Å": 0}, "structure": {"cell": {"a": 5.8, "b": 13.136, "c": 5.794}, "sites": [["Ba", "4i", 0, 0.3535, 0], ["Ba", "4j", 0, 0.1435, 0.5], ["Ga", "2a", 0, 0, 0], ["Sb", "2c", 0.5, 0, 0.5], ["O", "4i", 0, 0.1468, 0], ["O", "4j", 0, 0.347, 0.5], ["O", "8o", 0.2566, 0, 0.2563]], "relaxed_in": "r²SCAN", "starting_structure": "a calculated one, made by putting other elements into a structure from the Materials Project or the Crystallography Open Database and relaxing it with the learned potential PET-OMat"}, "ground_state": {"method": "r²SCAN", "program": "dft", "energy_above_hull_meV_per_atom": 0, "magnetic_order": "none"}, "notes_on_the_results": {"notes": ["Without the coupling, neither edge is a threefold level that lies clear of the other bands, so no split-off energy is given."]}, "run_times": {"this_property": ["r²SCAN+SOC single point with band energies (14 atoms, 48 k-points, with a search for the band edges over many further k-points): 18 s on 16 vCPUs (AMD EPYC)."]}}